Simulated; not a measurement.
{"formula": "Ag7Zn4Al", "space_group": "C2/m", "property": "relaxed structure and formation energy", "method": {"name": "r²SCAN", "program": "dft", "known_error": "On alloys and other crystals with few anions or none in our tests, it missed measured formation enthalpies by 0.05 eV per atom and volumes by 1.5% on average. Its competing phases and elements may have used any of our builds. Put on one zero, their energies agreed within 0.13 meV per atom in nine of ten, but about one magnetic run in fifty ended in another state."}, "notes": ["A learned potential took the relaxation's first steps, and DFT finished it. No distortion of lower symmetry was looked for, except any that an order of spins or orbitals brings, so the crystal may be unstable against one.", "The hull is built from a list of measured and predicted phases of these elements, in the same method. Most of those were relaxed by a learned potential and then loosely by DFT, which in a few left the potential's cell as it was.", "In our tests the cohesive energies of 22 transition metals missed by 0.4 eV per atom on average, and a compound carries its elements' errors in proportion.", "The states at the Fermi level are averaged over about 0.1 eV.", "A label such as Ag1 counts that element's sites, in the structure's order.", "The formation energy is relative to fcc Ag, hcp Zn and fcc Al.", "Our list of phases has no other structure of this formula, so none was compared."], "structure": {"cell": {"a": 8.356, "b": 4.182, "c": 11.106, "beta": 99.74}, "sites": [["Ag", "2a", 0, 0, 0], ["Ag", "4i", 0.0046, 0, 0.2592], ["Ag", "4i", 0.3283, 0, 0.5808], ["Ag", "4i", 0.3279, 0, 0.8435], ["Zn", "4i", 0.3373, 0, 0.3307], ["Zn", "4i", 0.3395, 0, 0.0896], ["Al", "2c", 0, 0, 0.5]], "relaxed_in": "r²SCAN", "before_relaxation": {"source": "a calculated one from the Alexandria database", "space_group": "C2/m", "cell": {"a": 8.587, "b": 4.2, "c": 11.189, "beta": 100.57}, "sites": [["Ag", "2a", 0, 0, 0], ["Ag", "4i", 0.0028, 0, 0.2598], ["Ag", "4i", 0.3293, 0, 0.5798], ["Ag", "4i", 0.3287, 0, 0.8419], ["Zn", "4i", 0.3339, 0, 0.3291], ["Zn", "4i", 0.3393, 0, 0.0889], ["Al", "2c", 0, 0, 0.5]]}}, "values": {"formation_energy_eV_per_atom": -0.026, "energy_above_hull_meV_per_atom": 30, "cohesive_energy_eV_per_atom": 2.49, "band_gap_eV": 0.0, "states_at_fermi_level_per_eV_per_atom": 0.24, "unenhanced_sommerfeld_coefficient_mJ_per_K2_per_mol_of_atoms": 0.58, "density_g_per_cm3": 9.06, "volume_Å3_per_atom": 15.94, "magnetic_order": "none", "dimensions_of_bonding": 3, "is_polar": false, "nearest_neighbours_Å": {"Ag–Al": 2.68, "Zn–Zn": 2.68, "Ag–Zn": 2.69}, "neighbours": {"Ag1": "6 Zn (4 at 2.76 and 2 at 2.84 Å) and 6 Ag (2 at 2.87 and 4 at 2.94 Å) [cuboctahedron]", "Ag2": "1 Al at 2.68 Å, 5 Zn (2 at 2.71, 1 at 2.76 and 2 at 2.99 Å) and 6 Ag at 2.82 to 2.94 Å [cuboctahedron]", "Ag3": "3 Al (1 at 2.74 and 2 at 2.77 Å), 4 Zn (2 at 2.78, 1 at 2.79 and 1 at 2.80 Å) and 5 Ag (3 at 2.92 and 2 at 2.94 Å) [cuboctahedron]", "Ag4": "6 Zn at 2.69 to 3.02 Å and 6 Ag at 2.82 to 2.94 Å [cuboctahedron]", "Zn1": "1 Zn at 2.68 Å, 9 Ag at 2.71 to 3.02 Å and 2 Al at 2.98 Å [cuboctahedron]", "Zn2": "3 Zn (1 at 2.68 and 2 at 3.09 Å) and 9 Ag at 2.69 to 2.99 Å [cuboctahedron]", "Al": "8 Ag (2 at 2.68, 2 at 2.74 and 4 at 2.77 Å) and 4 Zn at 2.98 Å [cuboctahedron]"}, "lowest_mixture_of_other_formulas": [{"formula": "Ag6Zn7", "space_group": "R-3m", "share_of_atoms": 0.619, "formation_energy_eV_per_atom": -0.052, "structure_is_from": "Alexandria"}, {"formula": "Ag4Al", "space_group": "P2_13", "share_of_atoms": 0.238, "formation_energy_eV_per_atom": -0.062, "structure_is_by_analogy": true}, {"formula": "Ag3Al", "space_group": "R3", "share_of_atoms": 0.143, "formation_energy_eV_per_atom": -0.064, "structure_is_from": "the Materials Project"}], "energy_above_that_mixture_meV_per_atom": 30}, "notes_on_the_results": {"notes": ["The relaxed crystal is itself among the listed phases, one from Alexandria.", "No lower state came from starting with parallel spins."]}, "run_times": {"relaxation_and_ground_state": ["The learned potential PET-MAD, first guess at the structure, which DFT may not use (12 atoms): 14 s on 4 vCPUs (AMD EPYC).", "r²SCAN single point, 2 runs (12 atoms): 15 s (200 k-points, light settings) and 16 s (48 k-points, spin-polarised) on 4 vCPUs (AMD EPYC).", "r²SCAN single point, 3 runs (12 atoms): from 8 s (200 k-points, spin-polarised, light settings) to 16 s (480 k-points) on 16 vCPUs (AMD EPYC), summing to 36 s.", "r²SCAN relaxation, 2 runs (12 atoms, 9 steps): 24 s (200 k-points) and 42 s (480 k-points) on 16 vCPUs (AMD EPYC).", "r²SCAN single point with band energies (12 atoms, 240 k-points, bands at 333 k-points): 21 s on 16 vCPUs (AMD EPYC).", "Together these used 36 vCPU-minutes."]}}